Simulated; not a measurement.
{"formula": "La2Ni2Ag3", "space_group": "C2/m", "property": "orbital make-up of the electronic states", "method": {"name": "r²SCAN, with Löwdin's projections of the states", "program": "our DFT code", "known_error": "In our tests on 61 crystals, our DFT code and VASP agreed within 0.05 eV on a centre and 1 point on a share nine times in ten, but another choice of orbitals often changes a share by 10 to 60% of itself, and typically moves a centre by 0.1 eV, or by 0.3 for an early metal's d and 0.7 for a metal's p."}, "notes": ["Our DFT code projects the states on free atoms' orbitals, made orthogonal by Löwdin's method, and our own script averages over energy, so counts and shares are approximate.", "A shell's centre is the mean energy of the middle 80% of its filled states, over all its element's atoms, and its marks are the means around their 10% and 90% points. Its count includes its share of the bonds, so a formally empty shell has one too.", "Energies are from the Fermi level, and states are counted down to −12 eV, or −17 for La 5d. A shell may have gaps between its marks, so its centre is a mean and needn't be a level. Weight in a distant band can pull a mark far out, and the centre too.", "Densities of states are of both spins, and are converged to about 5%, except beside narrow peaks and in dips. Those at the Fermi level are averaged over about 0.1 eV, so beside a steep edge they take in its tail.", "The rest of the states lies in shells that aren't named, such as most elements' outer s, or in no orbital, as between the atoms. Most metals' empty p shells aren't projected on, so their neighbours' counts and shares take in part of that weight.", "The d shell of La is wide enough to take in part of the neighbours' states, so its weight in the filled states and at the Fermi level can be too high.", "The f shell of La is empty in the free atom, so its count is mixed in from other states, and its weight in the filled states and at the Fermi level depends much on the projection."], "values": {"filled_shells": {"La 5d": {"electrons_per_atom": 2.4, "centre_eV": -2.31, "lower_mark_eV": -5.2, "upper_mark_eV": -0.4}, "La 4f": {"electrons_per_atom": 0.2, "centre_eV": -1.83, "lower_mark_eV": -4.6, "upper_mark_eV": -0.4}, "Ni 3d": {"electrons_per_atom": 8.9, "centre_eV": -1.75, "lower_mark_eV": -2.5, "upper_mark_eV": -0.9}, "Ag 4d": {"electrons_per_atom": 9.8, "centre_eV": -5.11, "lower_mark_eV": -5.9, "upper_mark_eV": -4.1}}, "states_at_the_fermi_level_per_eV_per_atom": 0.46, "mean_states_per_eV_per_atom_in_ranges_from_the_fermi_level": {"−1.5 to 0 eV": 0.86, "−0.3 to 0 eV": 0.45, "0 to 0.3 eV": 0.53, "0 to 1.5 eV": 0.68}, "shares_at_the_fermi_level_percent": {"La 5d": 37, "Ni 3d": 25, "La 4f": 4, "Ag 4d": 3, "the rest": 30}, "states_at_the_fermi_level_per_eV_per_atom_of_its_element": {"La 5d": 0.6, "La 4f": 0.068, "Ni 3d": 0.41, "Ag 4d": 0.032}}, "structure": {"cell": {"a": 9.836, "b": 4.194, "c": 6.964, "beta": 98.46}, "sites": [["La", "4i", 0.3761, 0, 0.6627], ["Ni", "4i", 0.0798, 0, 0.6475], ["Ag", "2a", 0, 0, 0], ["Ag", "4i", 0.3137, 0, 0.1257]], "relaxed_in": "r²SCAN", "starting_structure": "a calculated one from the Alexandria database"}, "ground_state": {"method": "r²SCAN", "program": "our DFT code", "energy_above_hull_meV_per_atom": 48, "magnetic_order": "none"}, "notes_on_the_results": {"notes": ["Within 1.5 eV of the Fermi level the density of states, per eV and atom and averaged over about 0.1 eV, is highest (1.58) at the lower end of that range. Within 1.5 eV of the Fermi level it is lowest (0.44) at −0.10 eV."]}, "run_times": {"this_property": ["Our DFT code, r²SCAN single point with density of states (7 atoms, 405 k-points, 2,890-point k-mesh for the density of states): 38 s on 16 vCPUs (AMD EPYC)."]}}